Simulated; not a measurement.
{"formula": "Ba4SbPCl2", "space_group": "P2/m", "property": "orbital make-up of the electronic states", "method": {"name": "r²SCAN+rVV10, with Löwdin's projections of the states", "program": "our DFT code", "known_error": "In our tests on 61 crystals, our DFT code and VASP agreed within 0.05 eV on a centre and 1 point on a share nine times in ten, but another choice of orbitals often changes a share by 10 to 60% of itself, and typically moves a centre by 0.1 eV, or by 0.3 for an early metal's d and 0.7 for a metal's p."}, "notes": ["Our DFT code projects the states on free atoms' orbitals, made orthogonal by Löwdin's method, and our own script averages over energy, so counts and shares are approximate.", "A shell's centre is the mean energy of the middle 80% of its filled states, over all its element's atoms, and its marks are the means around their 10% and 90% points. Its count includes its share of the bonds, so a formally empty shell has one too.", "Energies are from the valence-band top, and states are counted down to −17 eV. A shell may have gaps between its marks, so its centre is a mean and needn't be a level. Weight in a distant band can pull a mark far out, and the centre too.", "The shares of the highest filled and the lowest empty state are means over any states that are degenerate with them. Those within 0.3 eV can differ, since a flatter band nearby can outweigh that state.", "The rest of the states lies in shells that aren't named, such as most elements' outer s, or in no orbital, as between the atoms. Most metals' empty p shells aren't projected on, so their neighbours' counts and shares take in part of that weight.", "The empty d shell of Ba is projected on for the shares, and not for the counts.", "The d shell of Ba is wide enough to take in part of the neighbours' states, so its weight in the filled states can be too high.", "These states are calculated without spin–orbit coupling, which would split Ba 5p and Sb 5p.", "The remaining notes are on the crystal's structure and ground state.", "Without spin–orbit coupling, a narrow gap in r²SCAN+rVV10 of a compound of Sb, Te, Hg or Tl can be too wide as well as too narrow."], "structure": {"cell": {"a": 7.905, "b": 4.801, "c": 8.346, "beta": 110.68}, "sites": [["Ba", "2m", 0.2343, 0, 0.7341], ["Ba", "2n", 0.239, 0.5, 0.2604], ["Sb", "1a", 0, 0, 0], ["P", "1f", 0, 0.5, 0.5], ["Cl", "1e", 0.5, 0.5, 0], ["Cl", "1g", 0.5, 0, 0.5]], "relaxed_in": "r²SCAN+rVV10", "starting_structure": "a calculated one from the Alexandria database"}, "values": {"filled_shells": {"Ba 5p": {"electrons_per_atom": 6.0, "centre_eV": -13.26, "lower_mark_eV": -13.5, "upper_mark_eV": -13.1}, "Sb 5s": {"electrons_per_atom": 1.8, "centre_eV": -7.39, "lower_mark_eV": -8.3, "upper_mark_eV": -7.3}, "Sb 5p": {"electrons_per_atom": 5.0, "centre_eV": -0.58, "lower_mark_eV": -1.4, "upper_mark_eV": -0.2}, "P 3p": {"electrons_per_atom": 5.0, "centre_eV": -0.7, "lower_mark_eV": -1.1, "upper_mark_eV": -0.4}, "Cl 3p": {"electrons_per_atom": 5.8, "centre_eV": -4.89, "lower_mark_eV": -5.3, "upper_mark_eV": -4.5}}, "shares_within_0.3_eV_of_the_valence_band_top_percent": {"Sb 5p": 55, "Ba 5d": 30, "P 3p": 11, "Cl 3p": 1, "the rest": 3}, "shares_within_0.3_eV_of_the_conduction_band_bottom_percent": {"Ba 5d": 94, "Sb 5p": 1, "P 3p": 1, "Cl 3p": 1, "the rest": 4}, "shares_of_the_highest_filled_state_percent": {"Sb 5p": 69, "Ba 5d": 26, "Cl 3p": 3, "the rest": 2}, "shares_of_the_lowest_empty_state_percent": {"Ba 5d": 97, "the rest": 3}}, "ground_state": {"method": "r²SCAN+rVV10", "program": "our DFT code", "energy_above_hull_meV_per_atom": 55, "magnetic_order": "none"}, "notes_on_the_results": {"notes": ["The highest energy at which Ba 5p holds most of the states is −13.09 eV, and the next band begins 5.00 eV above that."]}, "run_times": {"this_property": ["Our DFT code, r²SCAN+rVV10 single point with density of states, 2 runs (8 atoms, 96 k-points, 672-point k-mesh for the density of states): 29 to 45 s each on 16 vCPUs (Intel Xeon).", "Of these, the runs added for the analysis of the shells (methods run: r²SCAN+rVV10) used 12 vCPU-minutes.", "Of these, the runs added for the analysis of the band edges (methods run: r²SCAN+rVV10) used 7.7 vCPU-minutes.", "A calculation may also rest on runs that weren't added for it."]}}